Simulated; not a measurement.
{"formula": "UCo4Sn", "space_group": "F-43m", "property": "magnetic ground state among collinear orders", "method": {"name": "r²SCAN", "program": "dft", "known_error": "On compounds of Ce, Yb and the actinides in our tests, it told rightly whether a magnet has a net moment or is an antiferromagnet in 29 of 41, and gave moments to 30 of 43 that have no magnetic order."}, "notes": ["The moments are spins alone, and a site's is that within a sphere whose radius is about 0.4 of its atom's shortest bond.", "The values with spin–orbit coupling rest on a further run, with no atom moved and the spins started along c. All the others leave it out.", "Moments that are too large can reverse the polarisation's sign, as they do in iron.", "r²SCAN puts the magnetic metals Cr, Fe and Co too low in energy beside many of their compounds, so one that has been made can seem unstable, most of all where that element is among its competing phases.", "A partly filled 5f shell has several states in r²SCAN, and a calculation can end in one that is up to 0.1 eV per atom above the lowest, with another gap and another ranking of the magnetic orders. In our tests, r²SCAN's volumes for metals with moments on uranium ran from 4% too small to 7% too large.", "The moments on uranium are the spins alone, without the orbital moment, which opposes the spin and is usually as large or larger. The real moments on uranium, and their order, may be quite different, and in many such metals they vanish.", "In our tests r²SCAN made most magnetic metals' net moments too large, a few by over half. A weak moment can be several times too large, and even a large one may not be real."], "caution": "Some of these results are doubtful; see the notes after them.", "values": {"magnetic_order": "ferrimagnetic", "kind_of_order_is_decided_in_this_method": true, "net_moment_μB_per_formula_unit": 3.94, "magnetisation_T": 0.52, "site_moments_μB": {"U": -2.06, "Co": 1.71, "Sn": 0.09}, "spin_polarisation_at_fermi_level_percent": -86, "with_spin_orbit": {"sizes_of_spin_moments_μB": {"U": 1.88, "Co": 1.68}, "net_spin_moment_μB_per_formula_unit": 4.01}, "without_it_on_the_same_k_points": {"sizes_of_spin_moments_μB": {"U": 2.06, "Co": 1.71}, "net_spin_moment_μB_per_formula_unit": 3.92}, "list_of_orders": [{"order": "the ground state's order (spins opposed in none of the Co–Co pairs at 2.48 Å, none at 2.50 Å and all of the Co–U pairs at 2.92 Å)", "energy_meV_per_magnetic_atom": 0}, {"order": "spins opposed in none of the Co–Co pairs at 2.48 Å, half at 2.50 Å and 3/4 of the Co–U pairs at 2.92 Å", "energy_meV_per_magnetic_atom": 57}, {"order": "spins opposed in none of the Co–Co pairs at 2.48 Å, 2/3 at 2.50 Å and half of the Co–U pairs at 2.92 Å", "energy_meV_per_magnetic_atom": 87}]}, "structure": {"cell": {"a": 7.051}, "sites": [["U", "4a", 0, 0, 0], ["Co", "16e", 0.6255, 0.6255, 0.6255], ["Sn", "4c", 0.25, 0.25, 0.25]], "relaxed_in": "r²SCAN", "starting_structure": "a calculated one from the Materials Project"}, "ground_state": {"method": "r²SCAN", "program": "dft", "energy_above_hull_meV_per_atom": 98}, "notes_on_the_results": {"notes": ["By their coarse meshes of k-points, the list's energies can be several meV off.", "The polarisation is averaged over about 0.1 eV, and is negative since it favours the minority spin.", "Spins are parallel out to 2.50 Å, and opposed in all of the Co–U pairs at 2.92 Å.", "This is the lowest state found from 12 collinear starts. The list's distances and energies, per U or Co atom, are from rougher runs with fewer k-points, on the structure relaxed from parallel spins. Some spins of a parallel start turned over by themselves, so there is no relaxed parallel state to compare with. The list leaves out further states, from +96 up.", "The majority spin has a gap of 0.23 eV, with the Fermi level within 0.05 eV of its lower edge. DFT can miss strong correlation in the 5f bands of uranium, so the real states at the Fermi level may be quite different."]}}